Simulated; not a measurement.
{"formula": "MgHfPt2Al2", "space_group": "P-3m1", "property": "orbital make-up of the electronic states", "method": {"name": "r²SCAN, with Löwdin's projections of the states", "program": "our DFT code", "known_error": "In our tests on 61 crystals, our DFT code and VASP agreed within 0.05 eV on a centre and 1 point on a share nine times in ten, but another choice of orbitals often changes a share by 10 to 60% of itself, and typically moves a centre by 0.1 eV, or by 0.3 for an early metal's d and 0.7 for a metal's p."}, "notes": ["Our DFT code projects the states on free atoms' orbitals, made orthogonal by Löwdin's method, and our own script averages over energy, so counts and shares are approximate.", "A shell's centre is the mean energy of the middle 80% of its filled states, over all its element's atoms, and its marks are the means around their 10% and 90% points. Its count includes its share of the bonds, so a formally empty shell has one too.", "Energies are from the Fermi level, and states are counted down to −12 eV, or −17 for Hf 5d and Al 3p. A shell may have gaps between its marks, so its centre is a mean and needn't be a level. Weight in a distant band can pull a mark far out, and the centre too.", "Densities of states are of both spins, and are converged to about 5%, except beside narrow peaks and in dips. Those at the Fermi level are averaged over about 0.1 eV, so beside a steep edge they take in its tail.", "The rest of the states lies in shells that aren't named, such as most elements' outer s, or in no orbital, as between the atoms. Most metals' empty p shells aren't projected on, so their neighbours' counts and shares take in part of that weight.", "These states are calculated without spin–orbit coupling, which would split Hf 5d and Pt 5d."], "values": {"filled_shells": {"Hf 5d": {"electrons_per_atom": 3.1, "centre_eV": -2.84, "lower_mark_eV": -6.2, "upper_mark_eV": -0.3}, "Pt 5d": {"electrons_per_atom": 9.0, "centre_eV": -4.05, "lower_mark_eV": -5.5, "upper_mark_eV": -2.4}, "Al 3p": {"electrons_per_atom": 2.5, "centre_eV": -3.56, "lower_mark_eV": -7.0, "upper_mark_eV": -0.6}}, "states_at_the_fermi_level_per_eV_per_atom": 0.41, "mean_states_per_eV_per_atom_in_ranges_from_the_fermi_level": {"−1.5 to 0 eV": 0.43, "−0.3 to 0 eV": 0.41, "0 to 0.3 eV": 0.39, "0 to 1.5 eV": 0.33}, "shares_at_the_fermi_level_percent": {"Hf 5d": 39, "Al 3p": 28, "Pt 5d": 18, "the rest": 14}, "states_at_the_fermi_level_per_eV_per_atom_of_its_element": {"Hf 5d": 0.96, "Pt 5d": 0.22, "Al 3p": 0.34}}, "structure": {"cell": {"a": 4.377, "c": 5.972}, "sites": [["Mg", "1a", 0, 0, 0], ["Hf", "1b", 0, 0, 0.5], ["Pt", "2d", "1/3", "2/3", 0.2546], ["Al", "2d", "1/3", "2/3", 0.779]], "relaxed_in": "r²SCAN", "starting_structure": "a calculated one from the Alexandria database"}, "ground_state": {"method": "r²SCAN", "program": "our DFT code", "energy_above_hull_meV_per_atom": 80, "magnetic_order": "none"}, "notes_on_the_results": {"notes": ["Within 1.5 eV of the Fermi level the density of states, per eV and atom and averaged over about 0.1 eV, is highest (0.52) at −0.95 eV. Within 1.5 eV of the Fermi level it is lowest (0.26) at +1.25 eV."]}, "run_times": {"this_property": ["Our DFT code, r²SCAN single point with density of states (6 atoms, 486 k-points, 3,179-point k-mesh for the density of states): 24 s on 4 vCPUs (AMD EPYC)."]}}